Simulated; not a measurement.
{"material": "amorphous Si₇₆Al₁₇Zr₇ oxynitride with 73% N", "family": "silicate glasses and oxynitrides", "design": {"base": "Si", "second": "Al", "second_percent": 17, "third": "Zr", "third_percent": 7, "fourth": null, "fourth_percent": 0, "nitrogen": 73}, "nominal_atomic_percent": {"Al": 7.07, "N": 42.62, "O": 15.76, "Si": 31.63, "Zr": 2.91}, "method": "One cell of this glass, which learned potentials quenched from the melt and DFT then relaxed. One cell's values scatter about the glass's. Springs kept the hot anions from pairing. So fast a quench leaves more disorder than a real glass has, and the composition may really crystallise or unmix. VASP then calculated the cells in r²SCAN+rVV10 at one k-point, without spin. A cell counts as relaxed if no force is over 0.15 eV/Å. A learned potential proposes how the ions follow a strain or a field, and directions in which it slides are pinned. That can leave one cell's modulus a fifth too high. The moduli are Voigt's averages, an upper bound. Neighbours are counted within 1.32 times the cation's usual distance to its three nearest anions, and their means are over the cations. The mean bond length averages each kind of bond's median. The formation energy is from the elements' crystals and molecules, whose runs had their own cutoff and k-meshes, with no correction. The electrons' responses are plain r²SCAN's. The spectrum is of independent electrons on a finer mesh, with the empty bands raised by HSE06's shift. Tauc's line is fitted where α is 30,000 to 200,000 per cm, and no gap is given where it ends well below the cells' lowest transitions. The index is at 633 nm, from ε∞ in a finite field, with that spectrum's dispersion.", "check_against_measurements": {"summary": "Against measurements on dense films and bulk glasses of oxides and oxynitrides, this method's mean error, and its root-mean-square error in a change, were: density 1% low and 5% (45 cases); Young's modulus 18% low and 21% (29 cases); index 1% high and 3% (34 cases); dielectric constant κ 3% low and 37% (76 cases); Tauc gap 13% low and 23% (31 cases, and 1 with no value). Over amorphous materials of all sorts, they were 1% high and 2% for 50 bond lengths, and 1% high and 13% for 53 coordination numbers. No formation energy or thermal conductivity was compared.", "properties": {"density": {"bar": "met", "least_change_taken_as_resolved": "12%"}, "Young's modulus": {"bar": "missed, with an error in a change of 21% (23% among films), against a bar of 11% and 64% for predicting no change", "least_change_taken_as_resolved": "26%"}, "refractive index": {"bar": "missed, with an error in a change of 4.1% among films, against a bar of 3.5% and 19% for predicting no change", "least_change_taken_as_resolved": "7%"}, "dielectric constant κ": {"bar": "missed, with an error in a change of 37% (45% among films), against a bar of 15% and 90% for predicting no change", "least_change_taken_as_resolved": "45%"}, "Tauc gap": {"bar": "missed, with an error in a change of 23%, against a bar of 9% and 39% for predicting no change", "least_change_taken_as_resolved": "26%"}, "mean bond length": {"bar": "missed, with an error in a change of 2.7% among films, against a bar of 2% and 22% for predicting no change", "least_change_taken_as_resolved": "4%"}, "mean coordination number": {"bar": "missed, with an error in a change of 13% (15% among films), against a bar of 10% and 69% for predicting no change", "least_change_taken_as_resolved": "17%"}}}, "atoms_in_the_cell": {"Al": 8, "N": 44, "O": 16, "Si": 32, "Zr": 3}, "density_g_per_cm3": 3.229, "youngs_modulus_gpa": 193.264, "mean_coordination": 4.163, "mean_bond_length_angstrom": 1.796, "formation_energy_ev_per_atom": -1.597, "bulk_modulus_gpa": 132.439, "shear_modulus_gpa": 76.888, "failures": [], "structure_from_the_learned_potential": {"cubic_cell_side_angstrom": 10.523, "positions_angstrom": {"Al": [[5.293, 9.907, 0.84], [8.553, 3.351, 3.964], [7.147, 9.062, 9.297], [2.005, 2.996, 1.535], [2.07, 5.529, 6.751], [7.559, 1.444, 0.572], [1.179, 2.453, 4.404], [0.132, 0.878, 2.367]], "N": [[1.837, 1.524, 2.864], [9.87, 0.439, 7.568], [6.911, 2.802, 4.066], [2.214, 4.711, 0.77], [0.247, 5.782, 6.691], [5.024, 2.258, 5.479], [3.171, 9.893, 1.399], [2.602, 8.469, 9.788], [0.698, 8.565, 7.909], [3.504, 7.991, 3.353], [0.326, 2.322, 0.845], [7.302, 0.193, 4.811], [6.557, 9.433, 7.381], [1.624, 4.231, 3.844], [10.341, 4.967, 1.91], [5.69, 8.519, 5.17], [4.408, 2.08, 2.674], [3.64, 10.426, 4.391], [6.789, 6.166, 1.985], [1.472, 7.417, 1.595], [4.136, 6.591, 1.215], [1.347, 2.216, 8.568], [2.766, 6.348, 5.251], [4.225, 2.253, 8.116], [3.015, 4.004, 6.149], [4.611, 4.681, 3.692], [8.923, 8.515, 9.206], [3.701, 9.566, 7.055], [7.311, 1.99, 7.065], [9.909, 2.408, 3.238], [1.635, 1.139, 5.83], [0.433, 7.054, 3.858], [5.173, 9.52, 9.5], [9.269, 7.623, 1.366], [5.728, 1.296, 0.369], [3.172, 2.326, 0.254], [9.38, 4.801, 4.59], [0.449, 10.498, 10.102], [5.084, 4.223, 1.011], [1.54, 8.878, 5.298], [0.483, 6.585, 9.92], [5.632, 4.447, 7.146], [7.711, 0.475, 9.443], [5.573, 9.876, 2.67]], "O": [[6.835, 8.649, 0.623], [6.328, 6.111, 9.293], [4.904, 7.122, 7.446], [2.48, 6.514, 8.072], [9.367, 2.367, 9.163], [8.04, 0.545, 2.021], [8.248, 3.13, 1.112], [0.136, 9.675, 2.618], [8.563, 8.399, 5.804], [8.391, 4.473, 7.147], [7.78, 8.65, 3.158], [6.933, 3.351, 9.231], [2.921, 0.287, 9.297], [10.407, 2.95, 6.272], [8.658, 5.824, 10.102], [4.021, 5.086, 9.191]], "Si": [[1.516, 7.446, 8.886], [0.622, 1.646, 7.06], [0.233, 1.739, 9.79], [5.2, 3.024, 3.908], [10.176, 9.599, 8.705], [3.659, 9.37, 8.753], [3.324, 0.682, 2.9], [5.198, 5.583, 2.257], [1.002, 5.863, 0.877], [3.756, 5.174, 0.259], [5.19, 5.735, 8.233], [2.153, 7.608, 4.377], [9.45, 7.22, 10.196], [7.594, 7.706, 1.816], [6.685, 1.695, 5.394], [4.681, 9.123, 3.921], [2.945, 2.01, 9.135], [0.065, 8.076, 2.39], [3.096, 4.841, 4.607], [5.118, 8.572, 6.769], [4.387, 3.251, 6.739], [9.799, 3.339, 1.704], [7.206, 9.252, 5.764], [0.213, 5.287, 3.62], [4.683, 2.48, 1.02], [2.068, 9.952, 0.005], [7.206, 10.194, 3.118], [7.075, 3.69, 7.643], [8.533, 1.296, 8.202], [3.101, 7.905, 1.712], [2.54, 10.185, 5.703], [9.752, 4.557, 6.253]], "Zr": [[10.412, 7.777, 6.105], [7.127, 4.871, 0.15], [5.759, 0.893, 8.649]]}}, "structure_relaxed_by_dft": {"cubic_cell_side_angstrom": 10.514, "positions_angstrom": {"Al": [[5.307, 9.891, 0.84], [8.552, 3.338, 3.985], [7.136, 9.055, 9.284], [1.994, 3.006, 1.541], [2.07, 5.523, 6.747], [7.557, 1.438, 0.57], [1.16, 2.443, 4.385], [0.12, 0.878, 2.363]], "N": [[1.829, 1.514, 2.851], [9.865, 0.447, 7.564], [6.912, 2.785, 4.045], [2.208, 4.717, 0.766], [0.249, 5.771, 6.703], [5.023, 2.255, 5.474], [3.163, 9.881, 1.41], [2.598, 8.475, 9.782], [0.706, 8.569, 7.89], [3.504, 7.983, 3.356], [0.316, 2.317, 0.844], [7.316, 0.192, 4.808], [6.561, 9.423, 7.373], [1.627, 4.22, 3.818], [10.323, 4.962, 1.906], [5.691, 8.518, 5.163], [4.397, 2.08, 2.677], [3.637, 10.413, 4.385], [6.796, 6.158, 1.993], [1.465, 7.422, 1.591], [4.135, 6.594, 1.215], [1.341, 2.217, 8.554], [2.748, 6.337, 5.237], [4.221, 2.243, 8.105], [3.009, 4.003, 6.15], [4.613, 4.68, 3.697], [8.909, 8.501, 9.183], [3.699, 9.555, 7.051], [7.297, 1.98, 7.066], [9.901, 2.412, 3.236], [1.632, 1.144, 5.821], [0.431, 7.049, 3.853], [5.178, 9.517, 9.495], [9.265, 7.61, 1.357], [5.72, 1.296, 0.381], [3.159, 2.331, 0.256], [9.369, 4.801, 4.598], [0.453, 10.49, 10.085], [5.072, 4.226, 1.015], [1.538, 8.874, 5.294], [0.485, 6.588, 9.9], [5.626, 4.438, 7.141], [7.708, 0.47, 9.439], [5.58, 9.871, 2.669]], "O": [[6.835, 8.64, 0.626], [6.34, 6.098, 9.278], [4.907, 7.122, 7.444], [2.488, 6.524, 8.05], [9.351, 2.376, 9.159], [8.05, 0.54, 2.014], [8.228, 3.124, 1.108], [0.116, 9.673, 2.623], [8.569, 8.391, 5.795], [8.385, 4.454, 7.162], [7.787, 8.638, 3.161], [6.905, 3.325, 9.231], [2.936, 0.297, 9.301], [10.383, 2.944, 6.253], [8.657, 5.805, 10.094], [4.021, 5.086, 9.181]], "Si": [[1.522, 7.453, 8.869], [0.618, 1.647, 7.05], [0.229, 1.737, 9.779], [5.199, 3.023, 3.905], [10.164, 9.587, 8.691], [3.663, 9.363, 8.748], [3.313, 0.676, 2.896], [5.198, 5.587, 2.261], [0.99, 5.865, 0.869], [3.751, 5.176, 0.258], [5.194, 5.73, 8.218], [2.147, 7.605, 4.373], [9.44, 7.212, 10.173], [7.594, 7.694, 1.816], [6.679, 1.687, 5.391], [4.683, 9.115, 3.914], [2.936, 2.022, 9.128], [0.055, 8.071, 2.388], [3.09, 4.832, 4.6], [5.124, 8.569, 6.762], [4.377, 3.243, 6.731], [9.78, 3.335, 1.698], [7.208, 9.243, 5.759], [0.209, 5.28, 3.618], [4.67, 2.48, 1.023], [2.065, 9.949, 0.014], [7.214, 10.183, 3.117], [7.06, 3.678, 7.643], [8.527, 1.295, 8.202], [3.093, 7.905, 1.714], [2.541, 10.181, 5.694], [9.739, 4.556, 6.26]], "Zr": [[10.408, 7.759, 6.1], [7.128, 4.854, 0.15], [5.748, 0.91, 8.671]]}}, "run_times": ["melt and quench on the learned potential PET-MAD-S 1.6 (with VASP's single points, to correct its pressure), 6 runs (101 to 103 atoms): 5,178 to 6,531 s each on 4 vCPUs (AMD EPYC).", "r²SCAN+rVV10 relaxation in VASP, 6 runs (101 to 103 atoms): 173 to 356 s each on 16 vCPUs (AMD EPYC).", "r²SCAN response to a field in VASP, 4 runs (101 atoms): 612 to 1,602 s each on 16 vCPUs (AMD EPYC, Intel Xeon).", "r²SCAN+rVV10 force constants in VASP, 4 runs (101 atoms): 291 to 607 s each on 16 vCPUs (AMD EPYC).", "r²SCAN+rVV10 elastic constants in VASP, 6 runs (101 to 103 atoms): 608 to 950 s each on 16 vCPUs (AMD EPYC, Intel Xeon).", "HSE06 levels in VASP, 4 runs (101 atoms): 140 to 213 s each on 16 vCPUs (AMD EPYC).", "r²SCAN optical spectrum in VASP, 4 runs (101 atoms): 253 to 866 s each on 16 vCPUs (AMD EPYC)."]}